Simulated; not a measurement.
{"formula": "ZrFe4Sn", "space_group": "F-43m", "property": "relaxed structure and formation energy", "method": {"name": "r²SCAN", "program": "dft", "known_error": "On magnetic metals in our tests, it missed measured formation enthalpies by 0.08 eV per atom and volumes by 2% on average. Its competing phases and elements may have used any of our builds. Put on one zero, their energies agreed within 0.13 meV per atom in nine of ten, but about one magnetic run in fifty ended in another state."}, "notes": ["A learned potential took the relaxation's first steps, and DFT finished it. No distortion of lower symmetry was looked for, except any that an order of spins or orbitals brings, so the crystal may be unstable against one.", "The values with spin–orbit coupling rest on a further run, with no atom moved and the spins started along c. All the others leave it out.", "The hull is built from a list of measured and predicted phases of these elements, in the same method. Most of those were relaxed by a learned potential and then loosely by DFT, which in a few left the potential's cell as it was.", "In our tests the cohesive energies of 22 transition metals missed by 0.4 eV per atom on average, and a compound carries its elements' errors in proportion.", "The states at the Fermi level are averaged over about 0.1 eV.", "Our list of phases has no other structure of this formula, so none was compared.", "r²SCAN puts the magnetic metals Cr, Fe and Co too low in energy beside many of their compounds, so one that has been made can seem unstable, most of all where that element is among its competing phases. In our tests, the formation energies of CoSb, Co₂P, Zr₂Co, HfCo₂, FeGe, FeSi and Cr₃Si lay about 0.1 to 0.2 eV per atom above measured ones, but those of Pt's alloys with Cr or Fe (CrPt₃, FePt, FePt₃ and Fe₃Pt) lay about as far below. r²SCAN puts grey tin, the reference for Sn, about 0.1 eV per atom too far below white tin, the metal (against the real difference in Mehl et al., arXiv:2010.07168). So a metal's formation energy can be about 0.1 eV too high for each Sn atom, as our fit to measured intermetallics also finds, with a wide scatter. That changes its energy above the hull only where elemental Sn is a competing phase.", "r²SCAN can give a metal moments that are too large, or that the real one lacks, and can choose the wrong order."], "structure": {"cell": {"a": 7.111}, "sites": [["Zr", "4a", 0, 0, 0], ["Fe", "16e", 0.6266, 0.6266, 0.6266], ["Sn", "4c", 0.25, 0.25, 0.25]], "relaxed_in": "r²SCAN", "before_relaxation": {"source": "a calculated one from the Open Quantum Materials Database", "space_group": "F-43m", "cell": {"a": 6.973}, "sites": [["Zr", "4a", 0, 0, 0], ["Fe", "16e", 0.6252, 0.6252, 0.6252], ["Sn", "4c", 0.25, 0.25, 0.25]]}}, "values": {"formation_energy_eV_per_atom": -0.134, "energy_above_hull_meV_per_atom": 65, "cohesive_energy_eV_per_atom": 4.74, "band_gap_eV": 0.0, "states_at_fermi_level_per_eV_per_atom": 0.98, "unenhanced_sommerfeld_coefficient_mJ_per_K2_per_mol_of_atoms": 2.32, "density_g_per_cm3": 8.0, "volume_Å3_per_atom": 14.98, "magnetic_order": "ferrimagnetic", "kind_of_order_is_decided_in_this_method": true, "net_moment_μB_per_formula_unit": 9.68, "formation_energy_with_spin_orbit_eV_per_atom": -0.133, "band_gap_with_spin_orbit_eV": 0.0, "states_at_fermi_level_with_spin_orbit_per_eV_per_atom": 1.0, "dimensions_of_bonding": 3, "is_polar": false, "nearest_neighbours_Å": {"Fe–Fe": 2.48, "Zr–Fe": 2.94, "Fe–Sn": 2.95}, "neighbours": {"Zr": "12 Fe at 2.94 Å and 4 Sn at 3.08 Å", "Fe": "6 Fe (3 at 2.48 and 3 at 2.55 Å), 3 Zr at 2.94 Å and 3 Sn at 2.95 Å [icosahedron]", "Sn": "12 Fe at 2.95 Å and 4 Zr at 3.08 Å"}, "lowest_mixture_of_other_formulas": [{"formula": "Fe", "share_of_atoms": 0.667}, {"formula": "Zr5Sn4", "space_group": "P6_3/mcm", "share_of_atoms": 0.25, "formation_energy_eV_per_atom": -0.65, "structure_is_from": "the Materials Project"}, {"formula": "ZrSn2", "space_group": "Fddd", "share_of_atoms": 0.083, "formation_energy_eV_per_atom": -0.434, "structure_is_from": "the Materials Project"}], "energy_above_that_mixture_meV_per_atom": 65}, "notes_on_the_results": {"notes": ["The formation energy is relative to ω-Zr (lower in r²SCAN than its usual form), ferromagnetic bcc Fe and grey Sn.", "The relaxed crystal is itself among the listed phases, one from OQMD."]}, "run_times": {"relaxation_and_ground_state": ["The learned potential PET-OMat, first guess at the structure, which DFT may not use (6 atoms): 12 s on 4 vCPUs (AMD EPYC).", "r²SCAN single point, 2 runs (6 atoms, spin-polarised): 12 s (5×5×5 k-mesh) and 21 s (8×8×8 k-mesh, light settings) on 4 vCPUs (AMD EPYC).", "r²SCAN relaxation (6 atoms, 432 k-points, spin-polarised, 8 steps): 18 s on 4 vCPUs (AMD EPYC).", "r²SCAN relaxation, 2 runs (12 atoms, spin-polarised): 19 s (216 k-points, 7 steps) and 19 s (256 k-points, 6 steps) on 16 vCPUs (AMD EPYC).", "r²SCAN single point, 8 runs: from 5 s (6 atoms, 8×8×8 k-mesh, light settings) to 26 s (12 atoms, 256 k-points, spin-polarised, light settings) on 4 vCPUs (AMD EPYC), summing to 2.3 min.", "r²SCAN single point, 2 runs (12 atoms, spin-polarised): 14 s (256 k-points, light settings) and 17 s (500 k-points) on 16 vCPUs (AMD EPYC).", "r²SCAN single point with band energies (6 atoms, 1,024 k-points, bands at 96 k-points, spin-polarised): 33 s on 4 vCPUs (AMD EPYC).", "r²SCAN single point with density of states (6 atoms, 6×6×6 k-mesh, 12×12×12 k-mesh for the density of states, spin-polarised): 21 s on 4 vCPUs (AMD EPYC).", "r²SCAN+SOC single point with density of states (6 atoms, 6×6×6 k-mesh, 12×12×12 k-mesh for the density of states): 22 s on 16 vCPUs (AMD EPYC).", "Together these used 41 vCPU-minutes."]}}